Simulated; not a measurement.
{"formula": "C10H10Cl10Cu3N2", "space_group": "P-1", "property": "magnetic ground state among collinear orders", "method": {"name": "r²SCAN+rVV10", "program": "dft", "known_error": "On insulators without a U in our tests, it told rightly whether a magnet has a net moment or is an antiferromagnet in 124 of 135, missed measured ordered moments by 0.4 μB on average, and gave an order to 9 of 22 that really have none. Its competing phases and elements may have used any of our builds. Put on one zero, their energies agreed within 0.13 meV per atom in nine of ten, but about one magnetic run in fifty ended in another state."}, "notes": ["The moments are spins alone, and a site's is that within a sphere whose radius is about 0.4 of its atom's shortest bond.", "A label such as Cu1 counts that element's sites, in the structure's order.", "r²SCAN binds monovalent Cu in halides too weakly against divalent Cu and the metal, by 0.3 to 0.5 eV for each Cu atom in our tests against measurement. So it makes the real CuCl, CuBr and CuI unstable, and halides with less Cu too stable.", "Without a U, the gap in r²SCAN+rVV10 of a compound with moments on an open d shell can be several times too narrow."], "caution": "Some of these results are doubtful; see the notes after them.", "values": {"magnetic_order": "ferrimagnetic", "kind_of_order_is_decided_in_this_method": false, "net_moment_μB_per_formula_unit": 1.0, "magnetisation_T": 0.023, "site_moments_μB": {"Cu1": 0.57, "Cu2": [0.58, -0.58], "Cl1": [0.15, 0.01], "Cl2": [0.09, -0.09], "Cl4": [0.09, -0.09], "Cl5": [0.15, 0.01]}, "list_of_orders": [{"order": "spins opposed in half of the Cu1–Cu2 pairs at 3.37 Å, all of the Cu1–Cu1 pairs at 3.82 Å, all of the Cu2–Cu2 pairs at 7.69 Å and all at 9.00 Å", "energy_meV_per_magnetic_atom": -3.2}, {"order": "the ground state's order (spins opposed in half of the Cu1–Cu2 pairs at 3.37 Å, none of the Cu1–Cu1 pairs at 3.82 Å, all of the Cu2–Cu2 pairs at 7.69 Å and all at 9.00 Å)", "energy_meV_per_magnetic_atom": -3.1}, {"order": "spins opposed in none of the Cu1–Cu2 pairs at 3.37 Å, all of the Cu1–Cu1 pairs at 3.82 Å, none of the Cu2–Cu2 pairs at 7.69 Å and all at 9.00 Å", "energy_meV_per_magnetic_atom": -0.1}, {"order": "parallel spins", "energy_meV_per_magnetic_atom": 0}, {"order": "spins opposed in all of the Cu1–Cu2 pairs at 3.37 Å, all of the Cu1–Cu1 pairs at 3.82 Å, none of the Cu2–Cu2 pairs at 7.69 Å and all at 9.00 Å", "energy_meV_per_magnetic_atom": 4.4}]}, "structure": {"cell": {"a": 3.818, "b": 11.047, "c": 12.443, "alpha": 102.51, "beta": 93.87, "gamma": 98.7}, "sites": [["N", "2i", 0.3943, 0.2886, 0.5615], ["H", "2i", 0.0494, 0.8327, 0.2547], ["H", "2i", 0.0965, 0.1129, 0.549], ["H", "2i", 0.3134, 0.5332, 0.4217], ["H", "2i", 0.4494, 0.2631, 0.4805], ["H", "2i", 0.4349, 0.4621, 0.2254], ["Cu", "1a", 0, 0, 0], ["Cu", "2i", 0.2435, 0.8687, 0.752], ["C", "2i", 0.1145, 0.2356, 0.7115], ["C", "2i", 0.1916, 0.2039, 0.6037], ["C", "2i", 0.2518, 0.3561, 0.774], ["C", "2i", 0.4601, 0.443, 0.7285], ["C", "2i", 0.4733, 0.5946, 0.3801], ["Cl", "2i", 0.1106, 0.1928, 0.1204], ["Cl", "2i", 0.1368, 0.6745, 0.6403], ["Cl", "2i", 0.1544, 0.3966, 0.9077], ["Cl", "2i", 0.3831, 0.055, 0.3583], ["Cl", "2i", 0.3785, 0.0616, 0.8816]], "relaxed_in": "r²SCAN+rVV10", "starting_structure": "a measured one from the Crystallography Open Database"}, "ground_state": {"method": "r²SCAN+rVV10", "program": "dft", "energy_above_hull_meV_per_atom": 162}, "notes_on_the_results": {"notes": ["By their coarse meshes of k-points, the list's energies can be several meV off.", "Some of its opposed spins lie within one molecule or ion, so they may only be paired there, with no long-range order.", "The magnetic order is undecided, since the lowest states are too close to rank with confidence. One of them has opposed spins and no net moment, and the values are for another. Spins are opposed in half of the Cu1–Cu2 pairs at 3.37 Å and in none of the Cu1–Cu1 pairs at 3.82 Å.", "No state is clearly lower than this one, of those found from 19 collinear starts. The list's distances and energies, per Cu, are from rougher runs with fewer k-points, on the structure relaxed from parallel spins. With the two compared states relaxed and with the full k-points, this state lies 3.5 meV per Cu below parallel spins. The list leaves out further states, from −0.1 up.", "In its magnetic order, a distortion shifts atoms by up to 0.01 Å, which is averaged out in the structure that is given."]}}